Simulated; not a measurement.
{"formula": "CeGd3S6", "space_group": "P2_1/m", "property": "magnetic ground state among collinear orders", "method": {"name": "r²SCAN", "program": "dft", "known_error": "On compounds of Ce, Yb and the actinides in our tests, it told rightly whether a magnet has a net moment or is an antiferromagnet in 29 of 41, and gave moments to 30 of 43 that have no magnetic order. Its competing phases and elements may have used any of our builds. Put on one zero, their energies agreed within 0.13 meV per atom in nine of ten, but about one magnetic run in fifty ended in another state."}, "notes": ["The moments are spins alone, and a site's is that within a sphere whose radius is about 0.4 of its atom's shortest bond.", "A label such as Gd1 counts that element's sites, in the structure's order.", "r²SCAN leaves the 4f electron of trivalent Ce at the Fermi level, which can make an insulator a metal. A partly filled 4f shell has several states in r²SCAN, and a calculation can end in one that is up to 0.1 eV per atom above the lowest.", "Beside the open 4f shell of trivalent Ce, Eu or Yb, the gap in r²SCAN usually opens at the 4f levels, and was 4 to 8 times too narrow in our tests on five oxides.", "The moment on Ce is the spin alone, without the orbital moment, which opposes the spin and is usually larger."], "caution": "Some of these results are doubtful; see the notes after them.", "structure": {"cell": {"a": 11.163, "b": 4.044, "c": 11.449, "beta": 108.5}, "sites": [["Ce", "2e", 0.0481, 0.25, 0.1923], ["Gd", "2e", 0.1612, 0.25, 0.5857], ["Gd", "2e", 0.4391, 0.25, 0.3321], ["Gd", "2e", 0.6803, 0.25, 0.0028], ["S", "2e", 0.116, 0.25, 0.962], ["S", "2e", 0.3966, 0.25, 0.56], ["S", "2e", 0.4773, 0.25, 0.1109], ["S", "2e", 0.7369, 0.25, 0.7735], ["S", "2e", 0.8064, 0.25, 0.2516], ["S", "2e", 0.9178, 0.25, 0.5951]], "relaxed_in": "r²SCAN", "starting_structure": "a guess, made by putting other elements into another crystal's structure, and relaxing or resizing it with learned potentials"}, "values": {"magnetic_order": "antiferromagnetic", "kind_of_order_is_decided_in_this_method": false, "net_moment_μB_per_formula_unit": 0.0, "site_moments_μB": {"Ce": [0.99, -0.99], "Gd1": [6.95, -6.95], "Gd2": [6.95, -6.95], "Gd3": [6.97, -6.97]}}, "ground_state": {"method": "r²SCAN", "program": "dft", "energy_above_hull_meV_per_atom": 0}, "notes_on_the_results": {"notes": ["By their coarse meshes of k-points, the list's energies can be several meV off.", "The magnetic order is undecided, since the lowest states are too close to rank with confidence. One of them has a net moment of 20.0 μB per formula unit, and the values are for another. Spins are parallel out to 3.99 Å, and opposed in all of the Ce–Ce pairs at 4.04 Å and in all of the Gd2–Gd2 pairs at 4.04 Å. The spins form (010) layers 2.0 Å apart, two up and two down. The pairs that S bridges at over 140° are Gd–S–Gd at 5.28 Å (141°), all parallel; and Ce–S–Gd at 5.68 to 5.88 Å (149 to 167°), all opposed.", "This is the lowest state found from 45 collinear starts. The list's distances and energies, per Ce or Gd atom, are from rougher runs with fewer k-points, on the structure relaxed from parallel spins. With the two compared states relaxed and with the full k-points, this state lies 30 meV per Ce or Gd atom below parallel spins. The list leaves out further states, from −29 up. In the list, the state at 0 is a metal."]}}